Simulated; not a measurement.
{"formula": "Bi2O3", "space_group": "P-42_1c", "property": "band gap under pressure", "method": {"name": "r²SCAN, from cells of slightly less and more volume with the shape and atoms relaxed, at 0 K", "program": "dft", "known_error": "In our tests of r²SCAN on nine mostly stiff crystals without moments, the gap's dE/d ln V was on average 1.0 eV from the measured one and its dE/dP 7 meV per GPa, though a soft crystal's error per GPa can be many times that."}, "notes": ["The slopes leave out spin–orbit coupling, which can change them.", "The remaining notes are on the crystal's structure and ground state.", "A real form can lie above another if it is made at high pressure or temperature. DFT can also misrank two forms, as r²SCAN puts rutile above anatase, and hcp Co above bcc.", "With spin–orbit coupling a gap in r²SCAN is usually too narrow, so it needn't be nearer the real one than the gap without."], "structure": {"cell": {"a": 7.853, "c": 5.633}, "sites": [["Bi", "8e", 0.0272, 0.2586, 0.2427], ["O", "4d", 0, 0.5, 0.4013], ["O", "8e", 0.1789, 0.2114, 0.5474]], "relaxed_in": "r²SCAN", "starting_structure": "a measured one from the Crystallography Open Database"}, "values": {"gap_slope_with_pressure_meV_per_GPa": -77.9, "gap_slope_with_log_volume_eV": 2.71, "least_direct_gap_slope_with_log_volume_eV": 2.71, "hydrostatic_bulk_modulus_GPa": 34.8}, "measured": ["Measured: bulk modulus 38 GPa (powder, synchrotron X-ray diffraction in a diamond anvil cell)."], "ground_state": {"method": "r²SCAN", "program": "dft", "energy_above_hull_meV_per_atom": 8, "band_gap_eV": 2.1, "band_gap_with_spin_orbit_eV": 1.93, "magnetic_order": "none"}, "notes_on_the_results": {"notes": ["With 2% less and more volume (steps of 0.02 in ln V), and the shape and atoms relaxed, the pressure changes by +0.73 and −0.66 GPa, which is a bulk modulus of 34.8 GPa. Each 1% of volume changes a by 0.33% and c by 0.35%.", "The r²SCAN gap changes by −52 meV when squeezed and by +56 meV when stretched, so dE/d ln V is 2.71 eV and dE/dP is −77.9 meV per GPa.", "The gap stays direct, so the least direct gap has nearly the same slope.", "The remaining notes are on the crystal's structure and ground state.", "The crystal lies 8 meV per atom above another structure of this formula, a measured one (COD 1526458) in space group P2_1/c.", "Without spin–orbit coupling, a wide gap in r²SCAN of an oxide of Bi is typically within about 10% of the measured edge of absorption."]}, "run_times": {"this_property": ["r²SCAN relaxation in a fixed cell, 5 runs (20 atoms, 175 k-points): from 41 s to 1.9 min (both of those: 6 steps) on 16 vCPUs, summing to 5.7 min.", "r²SCAN single point with band energies, 3 runs (20 atoms, 24 k-points): from 50 s (bands at 21 k-points) to 63 s (bands at 30 k-points) on 4 vCPUs (AMD EPYC), summing to 2.9 min.", "Together these used 1.7 vCPU-hours."]}}